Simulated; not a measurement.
{"formula": "BaZnPb", "space_group": "P6_3/mmc", "property": "Seebeck coefficient against doping and temperature", "of": {"carriers": "holes"}, "method": {"name": "Boltzmann equation at a constant relaxation time, on r²SCAN's bands with spin–orbit coupling", "program": "The DFT code and BoltzTraP2 26.3.1", "known_error": "In our tests on six undoped semimetals at 300 K, it had the wrong sign in four, and missed the measured coefficients by 9 to 177 μV/K. In later tests with the DFT code on ScAs and WSi₂, whose bands overlap by over 1 eV, it had the right signs, and missed their small coefficients by up to 7 μV/K. Our only test on a doped crystal whose bands overlap by over 0.1 eV in r²SCAN was Cu₃SbSe₄, which is really a semiconductor, and there it missed measured coefficients by up to 340 μV/K. Our checks add no k-points between the lines that a note describes, so a value can occasionally be off by several times what they show, above all where many bands cross near an edge, as in a supercell."}, "notes": ["Each mass is that of one parabolic band with as many holes and the same conductivity or Seebeck coefficient. Those are of the holes alone, and count the undoped crystal's own among them.", "The values without an axis are for grains of all orientations side by side.", "While one sign of carrier conducts, the coefficient depends on how the relaxation time changes with energy, and not on its length. The second set of values has scattering in proportion to the density of states, which in doped crystals missed measurements by more, nearly always falling short, and sometimes had the wrong sign. Among undoped semimetals it had the measured sign in CoSi, NbP, NbAs, TaAs and ScAs, but on r²SCAN's bands not in Fe₂VAl.", "Doping only moves the Fermi level in the static crystal's bands, which is crude at 10²¹ per cm³. Phonon drag and polarons are left out, and whether the crystal can be so doped or so heated isn't calculated."], "caution": "Some of these results are doubtful; see the notes after them.", "structure": {"cell": {"a": 4.804, "c": 9.911}, "sites": [["Ba", "2a", 0, 0, 0], ["Zn", "2c", "1/3", "2/3", 0.25], ["Pb", "2d", "1/3", "2/3", 0.75]], "relaxed_in": "r²SCAN", "starting_structure": "a measured one from the Crystallography Open Database"}, "values": {"net_doping_per_cm3": [1e+18, 1e+19, 1e+20, 1e+21], "seebeck_coefficient_microvolt_per_K": {"300 K": [-30, -30, -27, 21], "600 K": [-47, -46, -38, 38], "900 K": [-53, -52, -43, 46]}, "seebeck_coefficient_with_scattering_by_density_of_states_microvolt_per_K": {"300 K": [13, 14, 21, -5], "600 K": [28, 29, 31, -8], "900 K": [28, 28, 28, -6]}, "seebeck_coefficient_by_axis_microvolt_per_K": {"a": {"300 K": [-30, -30, -27, 22], "600 K": [-46, -46, -37, 41], "900 K": [-51, -50, -40, 49]}, "c": {"300 K": [-28, -28, -24, 11], "600 K": [-50, -49, -44, 18], "900 K": [-64, -64, -58, 22]}}, "conductivity_over_relaxation_time_1e18_per_ohm_m_s": {"300 K": [28, 27, 25, 37], "600 K": [29, 29, 27, 36], "900 K": [32, 32, 31, 36]}, "conductivity_over_relaxation_time_by_axis_1e18_per_ohm_m_s": {"a": {"300 K": [34, 34, 31, 50], "600 K": [36, 36, 34, 49], "900 K": [41, 40, 39, 48]}, "c": {"300 K": [14, 14, 13, 12], "600 K": [15, 15, 14, 12], "900 K": [16, 16, 15, 13]}}, "undoped_seebeck_coefficient_microvolt_per_K": {"300 K": -30, "600 K": -47, "900 K": -53}, "undoped_seebeck_coefficient_with_scattering_by_density_of_states_microvolt_per_K": {"300 K": 13, "600 K": 28, "900 K": 28}, "undoped_seebeck_coefficient_by_axis_microvolt_per_K": {"a": {"300 K": -30, "600 K": -46, "900 K": -51}, "c": {"300 K": -28, "600 K": -50, "900 K": -64}}, "undoped_conductivity_over_relaxation_time_1e18_per_ohm_m_s": {"300 K": 28, "600 K": 29, "900 K": 32}, "undoped_conductivity_over_relaxation_time_by_axis_1e18_per_ohm_m_s": {"a": {"300 K": 34, "600 K": 36, "900 K": 41}, "c": {"300 K": 14, "600 K": 15, "900 K": 16}}, "undoped_carriers_of_each_sign_per_cm3": {"300 K": 2.3e+20, "600 K": 2.7e+20, "900 K": 3.4e+20}, "fermi_level_below_the_valence_band_top_eV": {"300 K": [0.29, 0.29, 0.31, 0.6], "600 K": [0.3, 0.31, 0.33, 0.58], "900 K": [0.33, 0.33, 0.35, 0.56]}, "conductivity_mass_in_electron_masses": {"300 K": [0.36, 0.37, 0.4, 0.76], "600 K": [0.42, 0.42, 0.45, 0.78], "900 K": [0.5, 0.5, 0.53, 0.81]}, "seebeck_mass_in_electron_masses": {"300 K": [0.15, 0.15, 0.15, 0.68], "600 K": [0.23, 0.23, 0.25, 0.67], "900 K": [0.33, 0.33, 0.35, 0.67]}, "highest_power_factor_over_relaxation_time_1e10_W_per_m_K2_s": {"300 K": 1.6, "600 K": 5.3, "900 K": 7.7}, "doping_at_that_power_factor_per_cm3": {"300 K": 9e+20, "600 K": 1e+21, "900 K": 1e+21}, "seebeck_coefficient_at_that_power_factor_microvolt_per_K": {"300 K": 22, "600 K": 38, "900 K": 46}, "overlap_of_these_bands_eV": 0.38}, "ground_state": {"method": "r²SCAN", "program": "dft", "energy_above_hull_meV_per_atom": 19, "magnetic_order": "none"}, "notes_on_the_results": {"notes": ["The undoped crystal's own electrons and holes change the coefficient by 10 μV/K or more up to 10²⁰ per cm³ at 300 K, up to 10²⁰ at 600 K and up to 10²¹ at 900 K, and the second set's often at heavier doping and lower temperature too. Those values, of which some even have their sign reversed, hang on the overlap, and on giving electrons and holes the same relaxation time. r²SCAN can close a real gap.", "The bands have an overlap of 0.38 eV, against an overlap of 0.36 eV without spin–orbit coupling. A narrow gap or an overlap can change much with the method, and these results with it.", "Within 0.3 eV of their top, the valence bands have maxima at a point near k = (0.05, 0.01, 0) (one valley). Here k is in the reciprocal axes of the conventional cell. Valleys with a barrier of under 15 meV between them count as one. Where two bands cross, the interpolation can make the crossing look like a valley.", "The sums count the calculated bands' states within 1.2 eV of the band edges, with BoltzTraP2's limit on the Fermi function's argument (fd._FD_XMAX) set to 60. For the second set, our script finds the mean squared velocity at each energy in bins of 0.005 meV, on up to eight randomly shifted k-meshes.", "BoltzTraP2 interpolated the bands from 1,370 k-points that symmetry leaves distinct, and misses further points near the edges by about 2 meV. The crystal's lattice planes lie up to 9.9 Å apart, so each k-point near a band edge was put on a line of 16 across the zone, at right angles to those planes. As a check, the sums were repeated with lines of half as many, and with a Fourier series that is smoother from one line to the next, and on a coarser mesh of the interpolated bands, each time with other random shifts. That changes the given tables of Seebeck coefficients and conductivities by 2% or less, with a coefficient's size taken as at least 86 μV/K and at most 500.", "If the real crystal has a gap, even HSE06 may leave it too narrow or closed, since the structure was relaxed without one, which can move the bonds that set it.", "The undoped values hang on the overlap, and the coefficient above all on the assumption that electrons and holes have the same relaxation time. At 300, 600 and 900 K the two sets disagree even in its sign, so the bands alone don't settle it.", "The highest power factor is sought among the dopings of 10¹⁷ to 10²¹ per cm³ that give the coefficient the carriers' own sign, and leave the Fermi level within 0.5 eV of the overlap. At 600 and 900 K it is still rising at one of those limits. At 300, 600 and 900 K its coefficient is under 100 μV/K in size, so the carriers' own conduction of heat would leave a poor thermoelectric.", "The remaining notes are on the crystal's structure and ground state.", "Spin–orbit coupling takes the ground state's density of states at the Fermi level from 0.13 to 0.16 per eV per atom."]}, "run_times": {"this_property": ["r²SCAN+SOC single point with band energies, 4 runs (6 atoms, 405 k-points): from 11 s (bands at 30 k-points) to 26 s (bands at 243 k-points) on 16 vCPUs (AMD EPYC), summing to 83 s.", "r²SCAN+SOC single point with band energies, 4 runs (6 atoms, 405 k-points): from 2.4 min (bands at 196 k-points) to 5.4 min (bands at 195 k-points) on 4 vCPUs (Intel Xeon), summing to 14 min.", "BoltzTraP2, band interpolation and Boltzmann transport, 4 runs (6 atoms, 9 bands): from 40 s to 94 s (both of those: 1,370 irreducible k-points) on 4 vCPUs, summing to 4.7 min.", "BoltzTraP2, band interpolation and search for valleys (6 atoms, 9 bands, 594 irreducible k-points): 22 s on 4 vCPUs (Intel Xeon).", "Together these used 99 vCPU-minutes."]}}